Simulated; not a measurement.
{"formula": "C12H12CuN2O6S", "space_group": "C2/c", "property": "Bader charges", "method": {"name": "r²SCAN+rVV10, with Bader's analysis of the density", "program": "our DFT code", "known_error": "In our tests on over 100 crystals, our DFT code's and VASP's mean charges of an element differed by 0.01 e in the median, and by about 0.3 e at most, in perchlorates, where our DFT code's match a calculation with all the electrons."}, "notes": ["Sites are numbered by element in the order of the structure's list, and are given only where an element's atoms differ by 0.05 e or more.", "A Bader charge is not an oxidation state: in a salt it's usually smaller, and in an alloy it also counts how the atoms share the space.", "Our own script averages the atoms' charges, and gives any maximum of the density on a bond between two like atoms of a non-metal or metalloid to those atoms.", "The remaining notes are on the crystal's structure and ground state.", "r²SCAN binds monovalent Cu in oxides too weakly against divalent Cu and the metal, by about 0.1 eV for each Cu atom in our test against measurement. So it makes Cu₂O unstable against CuO and Cu, though the real one is stable.", "Without a U, the gap in r²SCAN+rVV10 of a compound with moments on an open d shell can be several times too narrow.", "r²SCAN+rVV10 can choose the wrong magnetic order, or give one to a crystal that really has none."], "caution": "The crystal's structure or ground state is in some doubt; see the notes after the results.", "structure": {"cell": {"a": 14.703, "b": 13.683, "c": 7.009, "beta": 112.01}, "sites": [["N", "8f", 0.0917, 0.1865, 0.2632], ["H", "8f", 0.0832, 0.1492, 0.7544], ["H", "8f", 0.093, 0.4085, 0.1238], ["H", "8f", 0.0908, 0.4578, 0.325], ["H", "8f", 0.1882, 0.3866, 0.7194], ["H", "8f", 0.2139, 0.2624, 0.2758], ["H", "8f", 0.2362, 0.051, 0.7727], ["Cu", "4e", 0, 0.2956, 0.25], ["C", "8f", 0.047, 0.08, 0.7538], ["C", "8f", 0.0494, 0.0982, 0.2562], ["C", "8f", 0.0981, 0.0093, 0.2597], ["C", "8f", 0.183, 0.1901, 0.2706], ["C", "8f", 0.1952, 0.0153, 0.2692], ["C", "8f", 0.2374, 0.1056, 0.2737], ["O", "8f", 0.0408, 0.3044, 0.6269], ["O", "8f", 0.0788, 0.4289, 0.8926], ["O", "8f", 0.1007, 0.3937, 0.2693], ["S", "4e", 0, 0.6361, 0.25]], "relaxed_in": "r²SCAN+rVV10", "starting_structure": "a measured one from the Crystallography Open Database"}, "values": {"mean_charges_e": {"N": -1.32, "H": 0.29, "Cu": 1.24, "C": 0.17, "O": -1.36, "S": 4.04}, "charges_of_unlike_sites_e": {"H1": 0.12, "H2": 0.65, "H3": 0.65, "H4": 0.15, "H5": 0.1, "H6": 0.09, "C1": -0.03, "C2": 0.51, "C3": 0.0, "C4": 0.56, "C5": -0.03, "C6": 0.0, "O1": -1.43, "O2": -1.42, "O3": -1.25}, "mean_basin_volumes_Å3": {"N": 13.2, "H": 4.6, "Cu": 9.9, "C": 10.1, "O": 16.5, "S": 3.7}}, "ground_state": {"method": "r²SCAN+rVV10", "program": "our DFT code", "energy_above_hull_meV_per_atom": 188, "magnetic_order": "ferromagnetic", "kind_of_order_is_decided_in_this_method": false}, "notes_on_the_results": {"notes": ["The basins leave out 3% of the cell, where the density is under 0.001 electrons per bohr³.", "The remaining notes are on the crystal's structure and ground state.", "The magnetic order is undecided, since the lowest states are too close to rank with confidence."]}, "run_times": {"this_property": ["Our DFT code, r²SCAN+rVV10 single point with Bader charges (68 atoms, 75 k-points, spin-polarised): 2.0 min on 16 vCPUs (AMD EPYC)."]}}